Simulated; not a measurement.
{"formula": "Sr3ZnPtO6", "space_group": "R-3c", "property": "band gap under pressure", "method": {"name": "r²SCAN, from cells of slightly less and more volume with the shape and atoms relaxed, at 0 K", "program": "dft", "known_error": "In our tests of r²SCAN on nine mostly stiff crystals without moments, the gap's dE/d ln V was on average 1.0 eV from the measured one and its dE/dP 7 meV per GPa, though a soft crystal's error per GPa can be many times that."}, "notes": ["The slopes leave out spin–orbit coupling, which can change them.", "The remaining notes are on the crystal's structure and ground state.", "In our tests on compounds of Rh, Ir, Pd, Pt or Au with oxygen or a halogen, the gap in r²SCAN was typically 30 to 50% narrower than HSE06's, which may itself be too wide."], "values": {"gap_slope_with_pressure_meV_per_GPa": 15.7, "gap_slope_with_log_volume_eV": -1.9, "least_direct_gap_slope_with_log_volume_eV": -2.18, "hydrostatic_bulk_modulus_GPa": 121}, "structure": {"cell": {"a": 9.602, "c": 11.245}, "sites": [["Sr", "18e", 0.3644, 0, 0.25], ["Zn", "6a", 0, 0, 0.25], ["Pt", "6b", 0, 0, 0], ["O", "36f", 0.0202, 0.1727, 0.3861]], "relaxed_in": "r²SCAN", "starting_structure": "a measured one from the Crystallography Open Database"}, "ground_state": {"method": "r²SCAN", "program": "dft", "energy_above_hull_meV_per_atom": 0, "band_gap_eV": 3.09, "band_gap_with_spin_orbit_eV": 3.02, "magnetic_order": "none"}, "notes_on_the_results": {"notes": ["With 2% less and more volume (steps of 0.02 in ln V), and the shape and atoms relaxed, the pressure changes by +2.53 and −2.31 GPa, which is a bulk modulus of 121 GPa. Each 1% of volume changes a by 0.36% and c by 0.29%.", "The r²SCAN gap changes by +38 meV when squeezed and by −38 meV when stretched, so dE/d ln V is −1.90 eV and dE/dP is 15.7 meV per GPa.", "The least direct gap changes by +43 meV when squeezed and by −44 meV when stretched, so its dE/d ln V is −2.18 eV and its dE/dP is 18.0 meV per GPa."]}, "run_times": {"this_property": ["r²SCAN relaxation in a fixed cell, 5 runs (22 atoms, 128 k-points): from 11 s (2 steps) to 18 s (3 steps) on 16 vCPUs (AMD EPYC), summing to 70 s.", "r²SCAN single point with band energies, 3 runs (22 atoms, 32 k-points, bands at 26 k-points): 18 to 21 s each on 4 vCPUs (AMD EPYC), summing to 59 s.", "Together these used 23 vCPU-minutes."]}}